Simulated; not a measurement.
{"reaction": "TaCl5 + H2 → TaHCl4 + HCl", "what": "Exchange of Cl in tantalum pentachloride with H2, in the gas", "about": "Each species is calculated as one uncharged molecule in vacuum, in its lowest form found, whatever its form in a real solid, liquid or vapour. Molecules are chosen to fill series, and some have never been made.", "series": ["Exchange of Cl in MCl5 with H2, in the gas", "Exchange of X in TaX5 with H2, in the gas", "Exchange of Cl in TaCl5 with a co-reactant, in the gas"], "method": {"program": "The DFT code, in Gaussian basis sets, with all electrons and scalar relativity (X2C).", "structures": "Shapes, conformers and spins were searched with the learned potential OrbMol-v2. The lowest few of each spin were then relaxed in PBE0-D3(BJ), which also gave the harmonic vibrations. That used x2c-TZVPPall on C and H, and the energies' basis on other atoms.", "energies": "Single points on those structures, each with a search for lower electronic states, in x2c-TZVPPall (quadruple zeta from K on) with added diffuse functions, and with no counterpoise correction. Open shells are unrestricted, and so is a singlet where that lowers it. Each species has the spin that is lowest in ωB97M-V, which is the main method. ωB97M(2) is a double hybrid.", "CCSD(T)": "On restricted Hartree–Fock orbitals, in x2c-TZVPPall, plus MP2's change on going to x2c-QZVPPall with added diffuse functions. Hf to Hg instead have cc-pwCVTZ-PP and cc-pwCVQZ-PP, with core potentials. The valence is correlated, with any shells just under it, and the rest is frozen. It isn't extrapolated to a complete basis.", "thermal_terms": "An ideal gas at 1 bar, of rigid rotors with PBE0-D3(BJ)'s unscaled harmonic vibrations. The entropy of modes under about 100 cm⁻¹ is damped by Grimme's formula. Only one conformer counts, so entropies and free energies of floppy molecules are rough. All the methods share these terms, and the spin–orbit shift.", "charges_and_bond_orders": "Intrinsic charges and spin populations come from the DFT code's own form of intrinsic atomic orbitals, and bond orders are Wiberg–Mayer indices in similar orbitals.", "spin_orbit_coupling": "Its shift is that of self-consistent two-component PBE0, in a triple-zeta basis with spin–orbit core potentials on heavy atoms. A light degenerate radical has its first-order lowering instead, and a free F, Cl or Br atom has its hydride's shift plus that lowering (an atom's from the DFT code's built-in PBE atom)."}, "check_against_measurements": "This reaction counts as unchecked, as the check had too few cases like it. On 30 measured exchange enthalpies (nearly all the mean, per ligand, of replacing all of a centre's halides, methyls or hydrides with HF or water), ωB97M-V is off by a mean of 5 kJ/mol (11%), and passes the marks that were set beforehand.", "check_of_the_search": "Of 139 random reactions that were searched again, with 2.5 times the effort and other random starts, 0 of 263 species and 2 of 32 saddles came out over 4 kJ/mol lower. The largest fall in a barrier was 41 kJ/mol (13%). The reaction enthalpies moved by a mean of 0.1 kJ/mol (0.04%). That leaves out 1 whose repeat hadn't ended.", "products_less_reactants": {"enthalpy_at_298_K_kJ_per_mol": {"ωB97M-V": 104.3, "PBE0-D3(BJ)": 107.5, "r²SCAN-D4": 118.8, "ωB97M(2)": 109.1, "CCSD(T)": 109.1}, "agreement": "The 5 values agree on its sign. They span 15 kJ/mol, or 14% of ωB97M-V's.", "its_parts_kJ_per_mol": {"ωB97M-V electronic energy": 100.1, "spin–orbit shift": -0.4, "PBE0-D3(BJ) zero-point energy": 8.2, "heating to 298 K": -3.6}, "PBE0-D3(BJ)_entropy_at_298_K_J_per_mol_K": 39, "ωB97M-V_Gibbs_energy_at_1_bar_kJ_per_mol": {"298 K": 93, "500 K": 85, "700 K": 78}, "D3(BJ)_dispersion's_part_of_PBE0's_value_kJ_per_mol": 6.3}, "barrier": {"path": "One step, in the reactant's spin, in which one molecule of the co-reactant binds to the centre, and passes a hydrogen to the leaving ligand's donor atom. No other mechanism was searched, and one may be faster.", "search": "It's the lowest found in 16 tries with the learned potential OrbMol-v2, refined in PBE0-D3(BJ). It was followed downhill to both sides in PBE0-D3(BJ) too.", "check_against_measurements": "This kind of step is unchecked, as the check had no such case. A check on 9 measured activation energies (of β-hydride elimination from alkyls of B, Al and Ga, and of the decay of SiH4, Si2H6 and GeH4) missed its marks, as only 5 gave a saddle in PBE0. With ωB97M-V added for such saddles, 9 of the same cases give one, and ωB97M-V is off by a mean of 10 kJ/mol (6.3%), and most on Si2H6, whose saddle lies under its products. Its changes between like molecules are 83% off, and too few are clear for a verdict.", "from_the_separate_reactants_to_the_saddle_without_tunnelling": {"enthalpy_at_298_K_kJ_per_mol": {"ωB97M-V": 116.1, "PBE0-D3(BJ)": 105.1, "r²SCAN-D4": 110.2, "ωB97M(2)": 116.9, "CCSD(T)": 119.9}, "agreement": "The 5 values agree on its sign. They span 15 kJ/mol, or 13% of ωB97M-V's.", "its_parts_kJ_per_mol": {"ωB97M-V electronic energy": 114.4, "spin–orbit shift": 0.2, "PBE0-D3(BJ) zero-point energy": 9.7, "heating to 298 K": -8.1}, "PBE0-D3(BJ)_entropy_at_298_K_J_per_mol_K": -110, "ωB97M-V_Gibbs_energy_at_1_bar_kJ_per_mol": {"298 K": 149, "500 K": 172, "700 K": 196}, "D3(BJ)_dispersion's_part_of_PBE0's_value_kJ_per_mol": -5.8}, "saddle_in_PBE0-D3(BJ)": {"imaginary_wavenumber_cm⁻¹": 218, "breaking": [{"bond": "H–H", "length_Å": 1.17, "order": 0.23}, {"bond": "Ta–Cl", "length_Å": 2.779, "order": 0.33}], "forming": [{"bond": "Cl–H", "length_Å": 1.421, "order": 0.61}, {"bond": "Ta–H", "length_Å": 1.821, "order": 0.55}], "moving_hydrogen's_intrinsic_charge_e": 0.2, "centre's_intrinsic_charge_e": 1.21, "atoms_Å": "Ta 0.000 0.000 0.000; Cl -1.528 -0.527 -1.627; Cl 1.573 -1.383 -0.828; Cl 0.566 2.087 -0.688; Cl -2.080 1.437 1.155; Cl 0.928 0.035 2.098; H -1.238 -0.933 0.957; H -1.842 0.037 1.209"}}, "rates": {"method": "Transition-state theory for this one path, with no tunnelling or recrossing, for a free precursor molecule in 100 Pa of the co-reactant. It's capped where the step or its reverse would outrun the collisions of hard spheres 5 Å across. It's the forward rate alone, in the high-pressure limit, so a small molecule at a reactor's pressure can be far slower, and a surface far faster. The rates aren't checked against measurements, and an error of 10 kJ/mol changes one 8-fold at 300 °C. The methods share their entropies, whose error can be tenfold too, and isn't in the spread.", "200 °C": {"log10_of_the_rate_per_s": {"ωB97M-V": -8.7, "PBE0-D3(BJ)": -7.5, "r²SCAN-D4": -8.0, "ωB97M(2)": -8.8, "CCSD(T)": -9.1}, "spread_across_methods_in_powers_of_ten": 1.6, "in_ωB97M-V": {"set_by": "the saddle", "ΔH_kJ_per_mol": 113, "log10_of_the_prefactor_of_exp(−ΔH/RT)_per_s": 3.8}}, "300 °C": {"log10_of_the_rate_per_s": {"ωB97M-V": -6.4, "PBE0-D3(BJ)": -5.4, "r²SCAN-D4": -5.9, "ωB97M(2)": -6.5, "CCSD(T)": -6.8}, "spread_across_methods_in_powers_of_ten": 1.4, "in_ωB97M-V": {"set_by": "the saddle", "ΔH_kJ_per_mol": 112, "log10_of_the_prefactor_of_exp(−ΔH/RT)_per_s": 3.8}}, "400 °C": {"log10_of_the_rate_per_s": {"ωB97M-V": -4.8, "PBE0-D3(BJ)": -4.0, "r²SCAN-D4": -4.4, "ωB97M(2)": -4.9, "CCSD(T)": -5.1}, "spread_across_methods_in_powers_of_ten": 1.1, "in_ωB97M-V": {"set_by": "the saddle", "ΔH_kJ_per_mol": 112, "log10_of_the_prefactor_of_exp(−ΔH/RT)_per_s": 3.8}}}, "species": [{"species": "TaCl5", "name": "tantalum pentachloride", "formula": "Cl5Ta", "spin": "singlet", "starts_relaxed": {"by the learned potential": 16, "by DFT, until clearly higher": 3}, "in_PBE0-D3(BJ)": {"bonds_to_the_centre": [{"ligand": "Cl", "count": 3, "distances_Å": {"Ta–Cl": 2.264}, "bond_order": 1.07, "relaxed_force_constant_N_per_m": 247, "ligand's_intrinsic_charge_e": -0.23}, {"ligand": "Cl", "count": 2, "distances_Å": {"Ta–Cl": 2.313}, "bond_order": 0.95, "relaxed_force_constant_N_per_m": 227, "ligand's_intrinsic_charge_e": -0.3}], "angles_degrees": {"Cl–Ta–Cl": [90, 120, 180]}, "centre's_charge_e": {"intrinsic": 1.3, "Bader": 2.6}, "dipole_moment_D": 0.01, "highest_filled_level_eV": -9.15, "orbital_gap_eV": 5.49, "zero_point_energy_kJ_per_mol": 17.2, "entropy_at_298_K_J_per_mol_K": 399, "strongest_harmonic_infrared_bands_[cm⁻¹,km/mol]": [[140, 9], [166, 10], [371, 182], [409, 194]], "atoms_Å": "Ta 0.000 0.000 0.000; Cl -1.525 -1.192 -1.175; Cl 1.696 -1.302 -0.883; Cl 0.947 1.844 -0.910; Cl -1.696 1.304 0.880; Cl 0.581 -0.656 2.087"}}, {"species": "H2", "name": "hydrogen", "formula": "H2", "smiles": "[H][H]", "spin": "singlet"}, {"species": "TaHCl4", "name": "tetrachlorohydridotantalum", "formula": "HCl4Ta", "spin": "singlet", "starts_relaxed": {"by the learned potential": 16, "by DFT, until clearly higher": 3}, "in_PBE0-D3(BJ)": {"bonds_to_the_centre": [{"ligand": "H", "count": 1, "distances_Å": {"Ta–H": 1.722}, "bond_order": 0.84, "relaxed_force_constant_N_per_m": 228, "ligand's_intrinsic_charge_e": -0.16}, {"ligand": "Cl", "count": 2, "distances_Å": {"Ta–Cl": 2.29}, "bond_order": 1.01, "relaxed_force_constant_N_per_m": 252, "ligand's_intrinsic_charge_e": -0.28}, {"ligand": "Cl", "count": 2, "distances_Å": {"Ta–Cl": 2.26}, "bond_order": 1.07, "relaxed_force_constant_N_per_m": 268, "ligand's_intrinsic_charge_e": -0.25}], "angles_degrees": {"Cl–Ta–Cl": [96, 122, 157], "Cl–Ta–H": [78, 119]}, "centre's_charge_e": {"intrinsic": 1.21, "Bader": 2.47}, "dipole_moment_D": 0.45, "highest_filled_level_eV": -8.66, "orbital_gap_eV": 5.42, "zero_point_energy_kJ_per_mol": 33.9, "entropy_at_298_K_J_per_mol_K": 381, "strongest_harmonic_infrared_bands_[cm⁻¹,km/mol]": [[368, 20], [383, 256], [409, 11], [906, 17], [1986, 88]], "atoms_Å": "Ta 0.000 0.000 0.000; H 0.245 1.136 -1.271; Cl 2.252 -0.191 -0.365; Cl -2.119 0.804 -0.321; Cl -0.493 -2.144 -0.519; Cl 0.180 0.693 2.144"}}, {"species": "HCl", "name": "hydrogen chloride", "formula": "HCl", "smiles": "Cl", "spin": "singlet"}], "run_times": ["search over shapes, conformers and spins, with the learned potential OrbMol-v2, 4 runs (2 to 6 atoms): 9 to 20 s each on 4 vCPUs (AMD EPYC).", "PBE0-D3(BJ) relaxations and vibrations, in the DFT code, 4 runs (2 to 6 atoms): 3 to 422 s each on 4 vCPUs (AMD EPYC).", "single points in four functionals, with PBE0's charges and bond orders, in the DFT code, 4 runs (2 to 6 atoms): 8 to 115 s each on 4 vCPUs (AMD EPYC).", "PBE0 single points without and with spin–orbit coupling, in the DFT code, 5 runs (2 to 8 atoms): 3 to 16 s each on 4 vCPUs (AMD EPYC).", "CCSD(T) in a triple-zeta basis, and MP2 in a quadruple-zeta one, in the DFT code, 3 runs (6 to 8 atoms): 32 to 73 s each on 16 vCPUs (AMD EPYC).", "CCSD(T) in a triple-zeta basis, and MP2 in a quadruple-zeta one, in the DFT code, 2 runs (2 atoms): 3 s each on 4 vCPUs (AMD EPYC).", "search for the saddle point, with the learned potential OrbMol-v2 (8 atoms): 75 s on 4 vCPUs (AMD EPYC).", "PBE0-D3(BJ) saddle search and vibrations, in the DFT code (8 atoms): 724 s on 8 vCPUs (AMD EPYC).", "single points in four functionals, with PBE0's charges and bond orders, in the DFT code (8 atoms): 71 s on 8 vCPUs (AMD EPYC)."]}